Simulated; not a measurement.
{"material": "amorphous Be₂Nb₂O₇ on 4H-SiC", "family": "amorphous insulators on GaN and silicon carbide", "design": {"channel": "4H-SiC", "host": "Nb", "guest": "Be", "share": 0.5, "nitrogen": 0}, "what": "one cell of amorphous Be₂Nb₂O₇", "formula": "Be20Nb20O70", "method": "Quenched from the melt with the learned potential PET-MAD, which also gave the vibrations, and relaxed with its cell in r²SCAN (our DFT code). The gap with vibrations is from one snapshot, so its difference from the gap at rest is noisy. A gap is at Γ. It passes over one filled level for every 20 anions, and up to as many empty ones that are spread over fewer than ten atoms. Our DFT code is version 0.2.0, and VASP is version 6.6.1, in our patched build r10. PET-MAD gives forces in two ways, as the gradient of its energy and by a quicker direct prediction, which needn't agree with it. This cell was quenched with the gradient, and the glasses in the method's own check against measurements with the direct forces. The optical permittivity is from r²SCAN in VASP.", "check_against_measurements": {"summary": "Barriers for holes were compared with 18 photoemission values from three groups, mostly of simple oxides on GaN. A change of insulator within one group's values was 0.63 eV off, against 1.03 eV for predicting no change, but among the metal oxides alone it was hardly better than predicting no change. Barriers for electrons failed the same check (1.6 eV off, no better than no change), and oxynitrides, the interface's own dipole and the other properties are unchecked.", "properties": {"barrier for holes": {"bar": "missed, with an error in a change of 0.63 eV, where 0.5 was allowed and predicting no change gives 1.03", "least_change_taken_as_resolved": "0.65 eV"}}, "failed": {"barrier for electrons": "an error in a change of 1.63 eV, against a bar of 0.50 and 1.60 for predicting no change"}}, "known_limit": "Against 12 measured cases on GaN and SiC, ten of this method's conduction edges were within about 0.8 eV, as often high as low. MgO's was about 3 eV too low, and that of an oxide of Al and Ti 1.5 eV too high. So a change in the barrier for electrons between insulators was no better than predicting none.", "caveats": ["By our own rule, a cell is partly crystallised if its cations' strongest Bragg peak is over half a perfect crystal's. Glassy ones have 0.15 to 0.4 of it, and some lie between.", "The hybrid's gaps of these glasses can miss those of real films by about 2 eV either way. Silica's is 9.9 eV against a measured 8.9 (Afanas'ev and Stesmans, 2000), and MgO's barriers on GaN are 2.3 eV for holes and 0.1 for electrons, against a measured 1.2 and 2.8 (Supardan and colleagues, 2019)."], "quench_ps": 15.0, "partly_crystallised": false, "density_g_cm3": 3.51, "optical_permittivity_zz": 3.589, "gap_ev": {"r2scan": 3.702, "hse06": 4.779, "dielectric_dependent_pbe0": 5.816, "dielectric_dependent_pbe0_with_vibrations": 5.397}, "cations": {"Be": {"anions_around": 3.45, "median_bond_angstrom": 1.573}, "Nb": {"anions_around": 5.3, "median_bond_angstrom": 1.959}}, "largest_force_left_ev_angstrom": 0.047, "structure_from_learned_potential": {"lattice_angstrom": [[11.447, 0.0, 0.0], [0.0, 11.447, 0.0], [0.0, 0.0, 11.447]], "sites_fractional": [["O", 0.8933, 0.3605, 0.8157], ["Be", 0.2216, 0.4571, 0.4128], ["O", 0.4469, 0.4112, 0.6994], ["O", 0.9303, 0.6882, 0.8363], ["Be", 0.6943, 0.6275, 0.1931], ["O", 0.2384, 0.4708, 0.553], ["Be", 0.3906, 0.0892, 0.1805], ["O", 0.0953, 0.191, 0.4944], ["O", 0.7196, 0.2452, 0.689], ["Nb", 0.5682, 0.629, 0.9196], ["O", 0.4516, 0.5022, 0.919], ["Nb", 0.4797, 0.7321, 0.6163], ["O", 0.516, 0.6774, 0.7649], ["Nb", 0.4301, 0.2182, 0.4049], ["O", 0.7791, 0.8311, 0.0397], ["O", 0.0086, 0.7353, 0.0229], ["O", 0.6877, 0.0237, 0.6004], ["Nb", 0.5439, 0.0448, 0.6629], ["Be", 0.2081, 0.7442, 0.7166], ["O", 0.0908, 0.7624, 0.4233], ["O", 0.3048, 0.3332, 0.3781], ["Be", 0.3601, 0.7184, 0.086], ["Be", 0.9276, 0.2499, 0.8868], ["O", 0.1955, 0.0327, 0.6391], ["Nb", 0.9906, 0.4126, 0.0774], ["O", 0.5365, 0.344, 0.4372], ["O", 0.1225, 0.4878, 0.0323], ["O", 0.2616, 0.2334, 0.6594], ["Be", 0.1191, 0.9288, 0.6034], ["Nb", 0.7659, 0.3952, 0.7256], ["O", 0.9314, 0.557, 0.4029], ["O", 0.7999, 0.0211, 0.1669], ["Nb", 0.1623, 0.2273, 0.3396], ["O", 0.4758, 0.9024, 0.6566], ["O", 0.9154, 0.6982, 0.5852], ["Nb", 0.8403, 0.6775, 0.9906], ["O", 0.9169, 0.1235, 0.6194], ["Nb", 0.2891, 0.4701, 0.9829], ["O", 0.0313, 0.9648, 0.5059], ["Nb", 0.7606, 0.8594, 0.1981], ["O", 0.3867, 0.7251, 0.2281], ["Be", 0.2394, 0.8232, 0.9204], ["Nb", 0.5523, 0.5013, 0.3853], ["O", 0.1776, 0.7251, 0.849], ["O", 0.4705, 0.8265, 0.4395], ["O", 0.5198, 0.6065, 0.5102], ["O", 0.3243, 0.7174, 0.6472], ["Nb", 0.1767, 0.1852, 0.0665], ["Nb", 0.8114, 0.7583, 0.7112], ["O", 0.2341, 0.5749, 0.3421], ["O", 0.8678, 0.1351, 0.8599], ["O", 0.2941, 0.3234, 0.0377], ["O", 0.0766, 0.0679, 0.3079], ["Be", 0.0739, 0.7436, 0.1416], ["O", 0.433, 0.0972, 0.0433], ["O", 0.7242, 0.7002, 0.8568], ["O", 0.6571, 0.1852, 0.0556], ["O", 0.2695, 0.8127, 0.0472], ["O", 0.829, 0.6767, 0.1883], ["O", 0.0066, 0.2656, 0.9953], ["O", 0.6262, 0.7519, 0.2303], ["O", 0.1298, 0.856, 0.2092], ["O", 0.6796, 0.5362, 0.2971], ["Be", 0.5154, 0.4128, 0.8215], ["O", 0.9333, 0.4468, 0.2259], ["O", 0.477, 0.7231, 0.0041], ["Be", 0.3322, 0.5908, 0.2479], ["Nb", 0.2645, 0.0812, 0.7865], ["Be", 0.2136, 0.1473, 0.5565], ["O", 0.1121, 0.8053, 0.6462], ["O", 0.0492, 0.65, 0.2309], ["O", 0.8857, 0.5121, 0.0043], ["O", 0.6776, 0.7573, 0.6297], ["O", 0.843, 0.9135, 0.7375], ["O", 0.8876, 0.8702, 0.311], ["Be", 0.0512, 0.7141, 0.8943], ["Nb", 0.4794, 0.8451, 0.2851], ["Be", 0.0064, 0.0981, 0.5275], ["Nb", 0.2905, 0.3955, 0.6809], ["O", 0.7413, 0.2187, 0.3044], ["O", 0.2886, 0.1282, 0.437], ["O", 0.3659, 0.9548, 0.2171], ["O", 0.4413, 0.5114, 0.2781], ["O", 0.4965, 0.1509, 0.2692], ["O", 0.1904, 0.1772, 0.8919], ["O", 0.1763, 0.0295, 0.0747], ["O", 0.619, 0.9574, 0.259], ["O", 0.6803, 0.6054, 0.0478], ["Be", 0.1291, 0.6583, 0.3387], ["Be", 0.9852, 0.4453, 0.3513], ["Be", 0.8815, 0.5778, 0.5235], ["Nb", 0.0418, 0.9124, 0.3394], ["O", 0.426, 0.1052, 0.7898], ["O", 0.8104, 0.4926, 0.6028], ["O", 0.2552, 0.9377, 0.8501], ["O", 0.634, 0.0615, 0.8171], ["O", 0.2781, 0.1731, 0.2077], ["O", 0.2325, 0.4591, 0.8221], ["Be", 0.0382, 0.75, 0.5487], ["Be", 0.2408, 0.9144, 0.1359], ["O", 0.6463, 0.4678, 0.8137], ["O", 0.3143, 0.5824, 0.0986], ["Be", 0.9249, 0.6042, 0.2649], ["Nb", 0.6753, 0.1221, 0.2108], ["Nb", 0.544, 0.15, 0.939], ["Nb", 0.8048, 0.0846, 0.7221], ["O", 0.0997, 0.3838, 0.3799], ["O", 0.4841, 0.1435, 0.5437], ["O", 0.088, 0.2706, 0.1869], ["O", 0.515, 0.293, 0.8889]]}, "structure_after_r2scan": {"lattice_angstrom": [[11.397, 0.09, 0.235], [0.09, 11.534, 0.107], [0.235, 0.107, 11.373]], "sites_fractional": [["O", 0.8962, 0.3568, 0.8288], ["Be", 0.2206, 0.4545, 0.4128], ["O", 0.451, 0.4136, 0.6977], ["O", 0.9356, 0.691, 0.8375], ["Be", 0.6931, 0.6268, 0.1931], ["O", 0.2443, 0.4678, 0.5522], ["Be", 0.3848, 0.0869, 0.1776], ["O", 0.0944, 0.1917, 0.4978], ["O", 0.726, 0.2482, 0.7005], ["Nb", 0.5698, 0.6257, 0.9193], ["O", 0.4498, 0.5017, 0.9202], ["Nb", 0.4885, 0.7315, 0.6143], ["O", 0.5222, 0.6765, 0.7648], ["Nb", 0.4291, 0.2172, 0.3986], ["O", 0.7737, 0.8313, 0.0387], ["O", 0.0069, 0.7394, 0.0233], ["O", 0.6988, 0.0306, 0.5972], ["Nb", 0.5501, 0.0434, 0.6552], ["Be", 0.2141, 0.7446, 0.7158], ["O", 0.0916, 0.767, 0.4209], ["O", 0.3029, 0.3327, 0.3695], ["Be", 0.3548, 0.716, 0.0859], ["Be", 0.9307, 0.2434, 0.8948], ["O", 0.1929, 0.0349, 0.6409], ["Nb", 0.9849, 0.4109, 0.0788], ["O", 0.5312, 0.3416, 0.4323], ["O", 0.1167, 0.4865, 0.0331], ["O", 0.2662, 0.2333, 0.6556], ["Be", 0.1214, 0.9306, 0.6048], ["Nb", 0.7732, 0.3942, 0.736], ["O", 0.9329, 0.5625, 0.405], ["O", 0.7999, 0.0163, 0.1618], ["Nb", 0.1593, 0.2304, 0.3403], ["O", 0.4866, 0.9003, 0.6516], ["O", 0.925, 0.6983, 0.5891], ["Nb", 0.8409, 0.6799, 0.9923], ["O", 0.9187, 0.1231, 0.6242], ["Nb", 0.287, 0.4702, 0.9845], ["O", 0.0323, 0.9636, 0.51], ["Nb", 0.7582, 0.8576, 0.2002], ["O", 0.3799, 0.7249, 0.2275], ["Be", 0.2399, 0.8234, 0.9194], ["Nb", 0.5539, 0.4991, 0.3853], ["O", 0.1823, 0.7261, 0.8497], ["O", 0.4636, 0.823, 0.4377], ["O", 0.5322, 0.6058, 0.5109], ["O", 0.3322, 0.7158, 0.6477], ["Nb", 0.1731, 0.1871, 0.0658], ["Nb", 0.8148, 0.7593, 0.7121], ["O", 0.2276, 0.5738, 0.3437], ["O", 0.8733, 0.1307, 0.866], ["O", 0.2919, 0.3228, 0.0372], ["O", 0.0668, 0.0718, 0.3121], ["Be", 0.0734, 0.7506, 0.1395], ["O", 0.4254, 0.0968, 0.0382], ["O", 0.7267, 0.6979, 0.8564], ["O", 0.6539, 0.1798, 0.0445], ["O", 0.2643, 0.8114, 0.0479], ["O", 0.8283, 0.678, 0.188], ["O", 0.0054, 0.2593, 0.0036], ["O", 0.6227, 0.7486, 0.234], ["O", 0.1203, 0.864, 0.2058], ["O", 0.6827, 0.5279, 0.2916], ["Be", 0.5147, 0.4145, 0.8213], ["O", 0.9359, 0.4539, 0.2293], ["O", 0.4731, 0.7197, 0.0022], ["Be", 0.329, 0.5909, 0.2495], ["Nb", 0.2661, 0.0816, 0.7841], ["Be", 0.2132, 0.149, 0.5573], ["O", 0.1196, 0.8061, 0.6453], ["O", 0.05, 0.6565, 0.2298], ["O", 0.883, 0.5146, 0.0067], ["O", 0.6858, 0.7603, 0.627], ["O", 0.8446, 0.9123, 0.7413], ["O", 0.8793, 0.8705, 0.3163], ["Be", 0.0538, 0.7169, 0.8949], ["Nb", 0.473, 0.8414, 0.282], ["Be", 0.0074, 0.096, 0.5283], ["Nb", 0.2953, 0.3936, 0.681], ["O", 0.7305, 0.2133, 0.2949], ["O", 0.2884, 0.1292, 0.4355], ["O", 0.3599, 0.9532, 0.2132], ["O", 0.4415, 0.5177, 0.2838], ["O", 0.4909, 0.1488, 0.259], ["O", 0.1914, 0.1797, 0.8892], ["O", 0.1749, 0.0327, 0.0721], ["O", 0.6134, 0.9544, 0.2529], ["O", 0.6783, 0.6075, 0.0505], ["Be", 0.1246, 0.6604, 0.3389], ["Be", 0.986, 0.4505, 0.3543], ["Be", 0.8893, 0.581, 0.5303], ["Nb", 0.0336, 0.9164, 0.3406], ["O", 0.4285, 0.1046, 0.7822], ["O", 0.8223, 0.4939, 0.6137], ["O", 0.2576, 0.9387, 0.8503], ["O", 0.6349, 0.0576, 0.8139], ["O", 0.2718, 0.1706, 0.2072], ["O", 0.2345, 0.4576, 0.8235], ["Be", 0.0456, 0.7542, 0.55], ["Be", 0.2376, 0.9163, 0.1339], ["O", 0.6472, 0.4674, 0.821], ["O", 0.3095, 0.5807, 0.1011], ["Be", 0.9263, 0.6083, 0.2644], ["Nb", 0.671, 0.1176, 0.2012], ["Nb", 0.5397, 0.1491, 0.9325], ["Nb", 0.8071, 0.082, 0.7319], ["O", 0.0973, 0.3854, 0.3849], ["O", 0.4878, 0.1356, 0.5325], ["O", 0.0838, 0.2743, 0.1917], ["O", 0.5087, 0.2923, 0.8835]]}, "run_times": ["r²SCAN and HSE06 on the channel's crystal in our DFT code (8 atoms): 8 s on 16 vCPUs (Intel Xeon).", "melt and quench of the insulator on the channel with PET-MAD, 10 runs (290 atoms): 595 to 2,209 s each on 16 vCPUs (AMD EPYC, Intel Xeon).", "r²SCAN relaxation of the stack in our DFT code, 10 runs (386 atoms): 203 to 293 s each on 16 vCPUs (Intel Xeon).", "melt, quench and vibrations of the glass with PET-MAD, on its energy's gradient, 6 runs (110 atoms): 6,662 to 7,071 s each on 4 vCPUs (AMD EPYC).", "r²SCAN relaxation of the glass in our DFT code, 6 runs (110 atoms): 147 to 1,696 s each on 16 vCPUs (AMD EPYC, Intel Xeon).", "levels of the glass in our DFT code, once with HSE06 and twice with dielectric-dependent PBE0, 6 runs (110 atoms): 192 to 618 s each on 16 vCPUs (AMD EPYC)."]}